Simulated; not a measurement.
{"formula": "Na3Yb2CrO6", "space_group": "C2/m", "property": "relaxed structure and formation energy", "method": {"name": "r²SCAN+U (U = 1 eV on Cr)", "program": "dft", "known_error": "On oxides and halides with a U in our tests, it missed measured formation enthalpies by 0.03 eV per atom and volumes by 1% on average."}, "notes": ["The hull is built from a list of measured and predicted phases of these elements, in the same method. Most of those were relaxed by a learned potential and then loosely by DFT, which in a few left the potential's cell as it was.", "The energies of the metals with a U, and of O₂, F₂ and Cl₂, each have a shift that is fitted to measured formation enthalpies.", "A label such as Na1 counts that element's sites, in the structure's order.", "The formation energy is relative to bcc Na, fcc Yb, Cr's fitted energy and O₂'s fitted energy.", "Our list of phases has no other structure of this formula, so none was compared.", "r²SCAN binds trivalent Yb too weakly, by about 0.6 eV for each Yb atom beyond its usual error, and divalent YbCl₂ by 0.4, in our tests against measurement. It also puts Yb's filled 4f levels too high, which narrows the gap of a compound of divalent Yb or closes it.", "Its gap is called direct or indirect in the zone of the magnetic cell, which is twice as large as the crystal's primitive cell and folds its bands.", "Beside the open 4f shell of trivalent Ce, Eu or Yb, the gap in r²SCAN+U usually opens at the 4f levels, and was 4 to 8 times too narrow in our tests on five oxides.", "r²SCAN+U can choose the wrong magnetic order, or give one to a crystal that really has none."], "caution": "Some of these results are doubtful; see the notes after them.", "structure": {"cell": {"a": 5.58, "b": 9.673, "c": 5.725, "beta": 108.75}, "sites": [["Na", "2a", 0, 0, 0], ["Na", "4g", 0, 0.3414, 0], ["Yb", "4h", 0, 0.167, 0.5], ["Cr", "2d", 0, 0.5, 0.5], ["O", "4i", 0.2559, 0, 0.7041], ["O", "8j", 0.2241, 0.3444, 0.7076]], "relaxed_in": "r²SCAN+U (U = 1 eV on Cr)", "before_relaxation": {"source": "a calculated one from the Open Quantum Materials Database", "space_group": "C2/m", "cell": {"a": 5.547, "b": 9.626, "c": 5.631, "beta": 109.34}, "sites": [["Na", "2a", 0, 0, 0], ["Na", "4g", 0, 0.3341, 0], ["Yb", "4h", 0, 0.1685, 0.5], ["Cr", "2d", 0, 0.5, 0.5], ["O", "4i", 0.2899, 0, 0.6962], ["O", "8j", 0.2169, 0.3543, 0.7129]]}}, "values": {"formation_energy_eV_per_atom": -2.644, "energy_above_hull_meV_per_atom": 42, "band_gap_eV": 0.81, "gap_is_direct": true, "least_direct_gap_eV": 0.81, "density_g_per_cm3": 6.39, "volume_Å3_per_atom": 12.19, "magnetic_order": "antiferromagnetic", "kind_of_order_is_decided_in_this_method": false, "net_moment_μB_per_formula_unit": 0.0, "dimensions_of_bonding": 3, "is_polar": false, "nearest_neighbours_Å": {"Cr–O": 2.06, "Yb–O": 2.22, "Na–O": 2.37}, "neighbours": {"Na1": "6 O (4 at 2.40 and 2 at 2.54 Å) [NaO₆ octahedron, angles 78 to 102°]", "Na2": "6 O (2 at 2.37, 2 at 2.39 and 2 at 2.60 Å) [NaO₆ octahedron, angles 79 to 101°]", "Yb": "6 O (2 at 2.22 and 4 at 2.23 Å) [YbO₆ octahedron, angles 79 to 97°]", "Cr": "6 O (2 at 2.06 and 4 at 2.07 Å) [CrO₆ octahedron, angles 86 to 94°]", "O1": "1 Cr at 2.06 Å, 2 Yb at 2.22 Å and 3 Na (2 at 2.37 and 1 at 2.54 Å)", "O2": "1 Cr at 2.07 Å, 2 Yb at 2.23 Å and 3 Na (1 at 2.39, 1 at 2.40 and 1 at 2.60 Å)"}, "shortest_distances_of_other_pairs_Å": {"Na–Na": 3.07, "Yb–Yb": 3.22, "Yb–Cr": 3.22, "Na–Cr": 3.25, "Na–Yb": 3.29}, "lowest_mixture_of_other_formulas": [{"formula": "NaYbO2", "space_group": "R-3m", "share_of_atoms": 0.667, "formation_energy_eV_per_atom": -2.892, "structure_is_by_analogy": true}, {"formula": "NaCrO2", "space_group": "R-3m", "share_of_atoms": 0.333, "formation_energy_eV_per_atom": -2.273, "structure_is_from": "the Materials Project"}], "energy_above_that_mixture_meV_per_atom": 42}, "notes_on_the_results": {"notes": ["DFT reaches this structure both by itself and after a learned potential has taken the relaxation's first steps. No distortion of lower symmetry was looked for, except any that an order of spins or orbitals brings, so the crystal may be unstable against one.", "Through its 6 O, each Na shares edges with 6 Na, 4 Yb and 2 Cr, and corners with 4 Yb and 2 Cr. Through its 6 O, Yb shares edges with 6 Na, 3 Yb and 3 Cr, and corners with 6 Na. Through its 6 O, Cr shares edges with 6 Na and 6 Yb, and corners with 6 Na.", "The magnetic order is undecided, since the lowest states are too close to rank with confidence.", "Occupations of the d shells' natural orbitals, out of 1 for each spin, with U = 1 eV on Cr: Cr, majority 0.99 × 3, 0.31, 0.30 and minority 0.23 × 2, 0.09 × 3.", "Its bands and formation energy have no values with spin–orbit coupling, since the run with it ended with other moments than the run without, which may or may not be the coupling's doing. In r²SCAN+U their gaps are 0.13 eV with it and 0.81 eV without it, on their own k-mesh."]}, "run_times": {"relaxation_and_ground_state": ["The learned potential PET-OMat, first guess at the structure, which DFT may not use (12 atoms): 18 s on 4 vCPUs (AMD EPYC).", "r²SCAN+U single point, 12 runs (12 atoms): from 40 s (100 k-points, spin-polarised, light settings) to 2.2 min (128 k-points, spin-polarised, light settings) on 4 vCPUs (Intel Xeon), summing to 17 min.", "r²SCAN+U single point, 17 runs (spin-polarised): from 14 s (24 atoms, 48 k-points, light settings) to 9.8 min (24 atoms, 64 k-points, light settings) on 16 vCPUs, summing to 30 min.", "r²SCAN+U relaxation, 2 runs (12 atoms, spin-polarised): 96 s (135 k-points, 7 steps) and 1.9 min (5×5×5 k-mesh, 6 steps) on 16 vCPUs (Intel Xeon).", "r²SCAN+U relaxation (24 atoms, 147 k-points, spin-polarised, 12 steps): 38 min on 32 vCPUs (Intel Xeon).", "r²SCAN+U search for the lowest filling of the orbitals (12 atoms, 3×3×3 k-mesh, spin-polarised, light settings): 72 s on 4 vCPUs (Intel Xeon).", "r²SCAN+U relaxation, with its SCF unconverged (24 atoms, 147 k-points, spin-polarised): 6.6 min on 16 vCPUs (AMD EPYC).", "r²SCAN+U single point with band energies, 3 runs (24 atoms, spin-polarised): from 80 s (147 k-points, bands at 40 k-points) to 2.4 min (147 k-points, bands at 152 k-points) on 16 vCPUs, summing to 5.2 min.", "r²SCAN+U+SOC single point with band energies, 2 runs (24 atoms, 45 k-points): 17 min (bands at 9 k-points) and 65 min (with a search for the band edges over many further k-points) on 16 vCPUs.", "Together these used 55 vCPU-hours."]}}